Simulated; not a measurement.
{"formula": "YAgPo2", "space_group": "P-42_1m", "property": "relaxed structure and formation energy", "method": {"name": "r²SCAN+rVV10", "program": "our DFT code", "known_error": "On compounds with a large volume per atom in our tests, it missed measured formation enthalpies by 0.06 eV per atom and volumes by 1.7% on average."}, "notes": ["A learned potential took the relaxation's first steps, and DFT finished it. No distortion of lower symmetry was looked for, except any that an order of spins or orbitals brings, so the crystal may be unstable against one.", "The values with spin–orbit coupling rest on a further run, with no atom moved. All the others leave it out. In our tests on six compounds, our DFT code and VASP differed by 0.01 eV per atom on average in the coupling's effect on the formation energy.", "The hull is built from a list of measured and predicted phases of these elements, in the same method. Most of those were relaxed by a learned potential and then loosely by DFT, which in a few left the potential's cell as it was.", "In our tests the cohesive energies of 22 transition metals missed by 0.4 eV per atom on average, and a compound carries its elements' errors in proportion.", "Without spin–orbit coupling, which lowers free atoms of Tl, Pb, Bi and Po, the cohesive energy is too high.", "The density takes Po's mass number as 209.", "Nearly all the compounds of Po from which the hull is built are copies of like elements' compounds, so a missing competing phase is likelier than usual.", "Polonium has no stable isotope, so this crystal is radioactive.", "Its two gaps alone don't show whether spin–orbit coupling has inverted the bands.", "Without spin–orbit coupling, the gap in r²SCAN+rVV10 of a compound of Pb, Bi or Po can be far wider than the real one, as it is in PbTe and Bi₂Te₃.", "With spin–orbit coupling a gap in r²SCAN+rVV10 is usually too narrow, unless the bands are inverted, so it needn't be nearer the real one than the gap without."], "caution": "Some of these results are doubtful; see the notes after them.", "structure": {"cell": {"a": 7.23, "c": 4.783}, "sites": [["Y", "2c", 0, 0.5, 0.181], ["Ag", "2a", 0, 0, 0], ["Po", "4e", 0.2038, 0.7038, 0.6999]], "relaxed_in": "r²SCAN+rVV10", "before_relaxation": {"source": "a guess, made by putting other elements into another crystal's structure, with its cell estimated from like compounds, by learned potentials and a fit to DFT's volumes", "space_group": "P-42_1m", "cell": {"a": 7.339, "c": 4.787}, "sites": [["Y", "2c", 0, 0.5, 0.2021], ["Ag", "2a", 0, 0, 0], ["Po", "4e", 0.2017, 0.7017, 0.7152]]}}, "values": {"formation_energy_eV_per_atom": -0.811, "energy_above_hull_meV_per_atom": 39, "cohesive_energy_eV_per_atom": 3.91, "band_gap_eV": 0.7, "gap_is_direct": true, "least_direct_gap_eV": 0.7, "density_g_per_cm3": 8.17, "volume_Å3_per_atom": 31.25, "magnetic_order": "none", "formation_energy_with_spin_orbit_eV_per_atom": -0.711, "band_gap_with_spin_orbit_eV": 0.19, "least_direct_gap_with_spin_orbit_eV": 0.19, "dimensions_of_bonding": 3, "is_polar": false, "nearest_neighbours_Å": {"Ag–Po": 2.97, "Y–Po": 3.08}, "neighbours": {"Y": "6 Po (2 at 3.08, 2 at 3.10 and 2 at 3.24 Å) and 4 Ag at 3.72 Å", "Ag": "4 Po at 2.97 Å and 4 Y at 3.72 Å", "Po": "2 Ag at 2.97 Å and 3 Y (1 at 3.08, 1 at 3.10 and 1 at 3.24 Å)"}, "lowest_mixture_of_other_formulas": [{"formula": "Y2Po3", "space_group": "Fddd", "share_of_atoms": 0.417, "formation_energy_eV_per_atom": -1.355, "structure_is_by_analogy": true}, {"formula": "YPo3", "space_group": "Cmcm", "share_of_atoms": 0.333, "formation_energy_eV_per_atom": -0.857, "structure_is_by_analogy": true}, {"formula": "Ag", "share_of_atoms": 0.25}], "energy_above_that_mixture_meV_per_atom": 39}, "notes_on_the_results": {"notes": ["With a gap as narrow as this crystal's, r²SCAN+rVV10 can put the wrong valley lowest, as it does in Ge.", "The formation energy is relative to hcp Y (ferromagnetic in r²SCAN+rVV10, unlike the real metal; the moments lower that metal by about 40 meV per Y atom), fcc Ag and simple cubic Po.", "Another structure of this formula, one built by analogy in space group P2/m, lies 30 meV per atom above the crystal.", "The relaxed crystal is itself among the listed phases, one built by analogy with a form of YAgTe₂.", "No moments survive from a start with parallel spins.", "The band gap is direct, at Γ."]}, "run_times": {"relaxation_and_ground_state": ["The learned potential PET-MAD, first guess at the structure, which DFT may not use (8 atoms): 11 s on 4 vCPUs (AMD EPYC).", "Our DFT code, r²SCAN+rVV10 single point, 4 runs (8 atoms): from 25 s (48 k-points) to 78 s (192 k-points) on 4 vCPUs (Intel Xeon), summing to 3.5 min.", "Our DFT code, r²SCAN+rVV10 relaxation (8 atoms, 72 k-points, 14 steps): 4.3 min on 4 vCPUs (Intel Xeon).", "Our DFT code, r²SCAN+rVV10 single point with band energies, 2 runs (8 atoms, 90 k-points): 56 s (bands at 3 k-points) and 95 s (bands at 58 k-points) on 4 vCPUs (Intel Xeon).", "Our DFT code, r²SCAN+rVV10+SOC single point with band energies, 2 runs (8 atoms, 48 k-points): 48 s (bands at 10 k-points) and 4.0 min (with a search for the band edges over many further k-points) on 16 vCPUs (Intel Xeon).", "Together these used 2.0 vCPU-hours."]}}